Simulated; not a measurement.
{"formula": "CsRb2Ag2Cl7", "space_group": "I4/mmm", "property": "plasma frequency and Fermi velocity", "method": {"name": "r²SCAN+rVV10", "program": "The DFT code and BoltzTraP2 26.3.1", "known_error": "In our tests on 28 metals, its plasma frequencies missed the measured ones by 13% in the median and were mostly too high, most of all in the magnets Fe and FeSn, at 1.7 and 2.6 times the measured."}, "notes": ["BoltzTraP2 interpolated the bands from 180 irreducible k-points. The sums over the Fermi surface are at 300 K, without spin–orbit coupling. The plasma frequency is Drude's, unscreened. All electrons are taken to have one mean free path λ, which isn't calculated. Correlations that make electrons heavier are left out."], "caution": "The crystal's structure or ground state is in some doubt; see the notes after the results.", "structure": {"cell": {"a": 5.092, "c": 26.024}, "sites": [["Cs", "2a", 0, 0, 0], ["Rb", "4e", 0, 0, 0.1808], ["Ag", "4e", 0, 0, 0.4026], ["Cl", "2b", 0, 0, 0.5], ["Cl", "4e", 0, 0, 0.3048], ["Cl", "8g", 0, 0.5, 0.0957]], "relaxed_in": "r²SCAN+rVV10", "starting_structure": "a calculated one from the Alexandria database"}, "values": {"plasma_frequency_eV": 2.42, "rms_fermi_velocity_1e5_m_per_s": 5.87, "resistivity_times_mean_free_path_1e-16_ohm_m2": 50.0, "lowest_plasma_frequency_eV": 0.23, "highest_plasma_frequency_eV": 2.96, "resistivity_times_mean_free_path_along_best_axis_1e-16_ohm_m2": 33.4, "resistivity_times_mean_free_path_along_worst_axis_1e-16_ohm_m2": null}, "ground_state": {"method": "r²SCAN+rVV10", "program": "dft", "energy_above_hull_meV_per_atom": 5, "magnetic_order": "none"}, "notes_on_the_results": {"notes": ["The plasma frequency is 2.96 eV in the ab plane and 0.23 along c, with a root mean square of 2.42. On their own k-mesh, these sums have 0.18 states per eV and atom at the Fermi level.", "The resistivity times λ is 33.4 × 10⁻¹⁶ Ω m² in the ab plane and 4800 along c, with a harmonic mean of 50.0. A product of over 999 isn't given as a value, since it is only rough, and the k-mesh's noise can make it far too low.", "The remaining notes are on the crystal's structure and ground state.", "By the formula's charges, there are holes on its Ag or its anions, which r²SCAN+rVV10 may spread too far. So the real crystal may have moments or a gap, as most other salts with such holes do in our calculations."]}, "run_times": {"this_property": ["r²SCAN+rVV10 single point with band energies, 5 runs (12 atoms, 128 k-points): from 8 s (bands at 30 k-points) to 42 s (bands at 180 k-points) on 16 vCPUs, summing to 2.5 min.", "BoltzTraP2, band interpolation and Boltzmann transport, 3 runs (12 atoms, 3 bands): from 3 s (30 irreducible k-points) to 3 s (180 irreducible k-points) on 4 vCPUs (AMD EPYC), summing to 9 s.", "Together these used 40 vCPU-minutes."]}}